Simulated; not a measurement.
{"material": "amorphous Ca₀.₆Be₀.₄O₁ on GaN", "family": "amorphous insulators on GaN and silicon carbide", "design": {"channel": "GaN", "host": "Ca", "guest": "Be", "share": 0.4, "nitrogen": 0}, "what": "one cell of amorphous Ca₀.₆Be₀.₄O₁", "formula": "Be25Ca38O63", "method": "Quenched from the melt with the learned potential PET-MAD, which also gave the vibrations, and relaxed with its cell in r²SCAN (our DFT code). The gap with vibrations is from one snapshot, so its difference from the gap at rest is noisy. A gap is at Γ. It passes over one filled level for every 20 anions, and up to as many empty ones that are spread over fewer than ten atoms. The optical permittivity is from r²SCAN in VASP.", "check_against_measurements": {"summary": "Barriers for holes were compared with 18 photoemission values from three groups, mostly of simple oxides on GaN. A change of insulator within one group's values was 0.63 eV off, against 1.03 eV for predicting no change, but among the metal oxides alone it was hardly better than predicting no change. Barriers for electrons failed the same check (1.6 eV off, no better than no change), and oxynitrides, the interface's own dipole and the other properties are unchecked.", "properties": {"barrier for holes": {"bar": "missed, with an error in a change of 0.63 eV, where 0.5 was allowed and predicting no change gives 1.03", "least_change_taken_as_resolved": "0.65 eV"}}, "failed": {"barrier for electrons": "an error in a change of 1.63 eV, against a bar of 0.50 and 1.60 for predicting no change"}}, "known_limit": "Against 12 measured cases on GaN and SiC, ten of this method's conduction edges were within about 0.8 eV, as often high as low. MgO's was about 3 eV too low, and that of an oxide of Al and Ti 1.5 eV too high. So a change in the barrier for electrons between insulators was no better than predicting none.", "caveats": ["By our own rule, a cell is partly crystallised if its cations' strongest Bragg peak is over half a perfect crystal's. Glassy ones have 0.15 to 0.4 of it, and some lie between.", "The hybrid's gaps of these glasses can miss those of real films by about 2 eV either way. Silica's is 9.9 eV against a measured 8.9 (Afanas'ev and Stesmans, 2000), and MgO's barriers on GaN are 2.3 eV for holes and 0.1 for electrons, against a measured 1.2 and 2.8 (Supardan and colleagues, 2019)."], "quench_ps": 13.8, "partly_crystallised": false, "density_g_cm3": 2.693, "optical_permittivity_zz": 2.999, "gap_ev": {"r2scan": 3.363, "hse06": 4.338, "dielectric_dependent_pbe0": 5.792, "dielectric_dependent_pbe0_with_vibrations": 5.545}, "cations": {"Be": {"anions_around": 3.12, "median_bond_angstrom": 1.555}, "Ca": {"anions_around": 5.684, "median_bond_angstrom": 2.358}}, "largest_force_left_ev_angstrom": 0.042, "structure_from_learned_potential": {"lattice_angstrom": [[12.013, 0.0, 0.0], [0.0, 12.013, 0.0], [0.0, 0.0, 12.013]], "sites_fractional": [["Ca", 0.5006, 0.1512, 0.1118], ["O", 0.4574, 0.0715, 0.4914], ["O", 0.5011, 0.4558, 0.2992], ["Ca", 0.7134, 0.2569, 0.9991], ["O", 0.6195, 0.6632, 0.3989], ["O", 0.7457, 0.355, 0.5981], ["O", 0.0844, 0.3657, 0.9265], ["Ca", 0.3168, 0.7247, 0.8493], ["O", 0.9406, 0.8978, 0.5811], ["Ca", 0.8811, 0.1296, 0.1843], ["O", 0.9931, 0.7645, 0.7958], ["O", 0.4101, 0.7513, 0.6876], ["O", 0.2144, 0.5691, 0.7238], ["O", 0.7611, 0.9756, 0.2455], ["Be", 0.4844, 0.2004, 0.4323], ["O", 0.1658, 0.2856, 0.6163], ["Ca", 0.5839, 0.7747, 0.7505], ["Be", 0.1157, 0.2496, 0.3004], ["Ca", 0.062, 0.4074, 0.7282], ["Ca", 0.6296, 0.2949, 0.2855], ["O", 0.7486, 0.9147, 0.9939], ["Ca", 0.889, 0.87, 0.1457], ["Ca", 0.2206, 0.1979, 0.7799], ["Be", 0.8309, 0.9425, 0.3464], ["Ca", 0.2667, 0.1631, 0.5126], ["Ca", 0.4587, 0.0752, 0.852], ["Be", 0.4572, 0.0919, 0.6218], ["Ca", 0.7248, 0.4859, 0.7395], ["O", 0.8145, 0.3185, 0.3895], ["Be", 0.8423, 0.0041, 0.9638], ["Be", 0.9869, 0.6413, 0.8405], ["Be", 0.4028, 0.4362, 0.8421], ["Ca", 0.4084, 0.9984, 0.3229], ["O", 0.9887, 0.2326, 0.3007], ["Ca", 0.7282, 0.7166, 0.0072], ["Ca", 0.1986, 0.5153, 0.9054], ["Be", 0.6292, 0.9678, 0.9655], ["O", 0.1916, 0.8634, 0.8112], ["O", 0.5605, 0.6644, 0.1031], ["O", 0.9245, 0.5495, 0.772], ["Ca", 0.8767, 0.4903, 0.4998], ["O", 0.5558, 0.9083, 0.877], ["Be", 0.5037, 0.7099, 0.4143], ["O", 0.5403, 0.5009, 0.5235], ["Ca", 0.0327, 0.0304, 0.4556], ["O", 0.6118, 0.0974, 0.9596], ["Be", 0.0954, 0.6927, 0.0271], ["O", 0.8495, 0.0758, 0.859], ["O", 0.6899, 0.1647, 0.1749], ["O", 0.0505, 0.4498, 0.5365], ["Ca", 0.1317, 0.6126, 0.5629], ["Be", 0.8114, 0.9278, 0.5806], ["O", 0.3564, 0.1395, 0.0019], ["Be", 0.6364, 0.5838, 0.5069], ["Be", 0.4786, 0.5179, 0.4113], ["O", 0.5653, 0.119, 0.6823], ["O", 0.9414, 0.0191, 0.0437], ["O", 0.7662, 0.9126, 0.4506], ["Ca", 0.9914, 0.1964, 0.9395], ["Ca", 0.9006, 0.3958, 0.2235], ["O", 0.5099, 0.4425, 0.7675], ["Ca", 0.1012, 0.9236, 0.9722], ["Be", 0.2477, 0.0784, 0.0218], ["Ca", 0.3988, 0.5695, 0.651], ["O", 0.0115, 0.2103, 0.743], ["O", 0.9562, 0.928, 0.3162], ["O", 0.2214, 0.6826, 0.006], ["Ca", 0.8287, 0.228, 0.7107], ["Be", 0.1212, 0.3475, 0.5112], ["Be", 0.0633, 0.1936, 0.6203], ["Ca", 0.911, 0.453, 0.9559], ["O", 0.0261, 0.6094, 0.9567], ["O", 0.3505, 0.0824, 0.6896], ["O", 0.6232, 0.2303, 0.4594], ["Ca", 0.6515, 0.0522, 0.5137], ["Ca", 0.2489, 0.3008, 0.0285], ["O", 0.4007, 0.6257, 0.4233], ["O", 0.9752, 0.2083, 0.5191], ["Be", 0.0092, 0.7955, 0.5649], ["O", 0.779, 0.7307, 0.2092], ["Ca", 0.5672, 0.5258, 0.9516], ["O", 0.804, 0.0593, 0.6221], ["O", 0.4546, 0.8122, 0.358], ["Ca", 0.5414, 0.3252, 0.6184], ["Ca", 0.649, 0.5573, 0.2228], ["O", 0.1292, 0.7953, 0.6129], ["O", 0.3132, 0.3494, 0.8552], ["Ca", 0.3522, 0.6238, 0.1168], ["O", 0.5481, 0.9883, 0.1921], ["Ca", 0.6079, 0.8194, 0.2314], ["O", 0.2667, 0.7249, 0.2615], ["O", 0.7796, 0.3506, 0.8543], ["Be", 0.9272, 0.2524, 0.4133], ["O", 0.4642, 0.1932, 0.2982], ["O", 0.8157, 0.5418, 0.1056], ["Be", 0.2053, 0.0865, 0.2241], ["Ca", 0.6978, 0.0128, 0.7712], ["Ca", 0.8079, 0.7237, 0.4182], ["O", 0.9589, 0.6844, 0.5286], ["O", 0.6815, 0.641, 0.8477], ["O", 0.0474, 0.7901, 0.0952], ["O", 0.3513, 0.4244, 0.1401], ["O", 0.4068, 0.2873, 0.4913], ["O", 0.5809, 0.3884, 0.1082], ["Be", 0.8413, 0.6176, 0.2062], ["Be", 0.1049, 0.7978, 0.7439], ["O", 0.1251, 0.0684, 0.6126], ["Ca", 0.8423, 0.7128, 0.6902], ["Be", 0.3547, 0.7242, 0.3442], ["O", 0.2118, 0.0333, 0.3439], ["Be", 0.6637, 0.0437, 0.2045], ["O", 0.3912, 0.5518, 0.9111], ["O", 0.1699, 0.3077, 0.399], ["O", 0.217, 0.0027, 0.1245], ["Ca", 0.9773, 0.0139, 0.7224], ["Ca", 0.2738, 0.9113, 0.6517], ["O", 0.7388, 0.6031, 0.5742], ["Ca", 0.1462, 0.8607, 0.2388], ["O", 0.8832, 0.2855, 0.0769], ["Ca", 0.3326, 0.3309, 0.3136], ["Be", 0.7309, 0.2973, 0.4881], ["O", 0.8516, 0.5564, 0.3193], ["O", 0.1948, 0.2141, 0.2045], ["Be", 0.4736, 0.4217, 0.1696], ["O", 0.7276, 0.8598, 0.6662], ["O", 0.1567, 0.1024, 0.9341]]}, "structure_after_r2scan": {"lattice_angstrom": [[12.097, -0.007, 0.239], [-0.007, 11.902, -0.119], [0.239, -0.119, 11.81]], "sites_fractional": [["Ca", 0.5002, 0.1454, 0.1042], ["O", 0.4564, 0.0702, 0.485], ["O", 0.4967, 0.4585, 0.31], ["Ca", 0.7237, 0.2476, 0.9808], ["O", 0.6084, 0.6684, 0.4152], ["O", 0.7423, 0.3546, 0.5953], ["O", 0.0995, 0.3675, 0.9164], ["Ca", 0.3594, 0.7659, 0.8773], ["O", 0.9392, 0.8965, 0.5771], ["Ca", 0.8801, 0.1284, 0.1811], ["O", 0.9997, 0.7768, 0.8023], ["O", 0.4132, 0.7703, 0.6827], ["O", 0.1935, 0.5605, 0.6994], ["O", 0.7602, 0.9754, 0.242], ["Be", 0.485, 0.2, 0.4291], ["O", 0.1594, 0.2882, 0.6126], ["Ca", 0.5879, 0.7624, 0.7445], ["Be", 0.1205, 0.2482, 0.2945], ["Ca", 0.0574, 0.4222, 0.7209], ["Ca", 0.6329, 0.2898, 0.2756], ["O", 0.7365, 0.9108, 0.9829], ["Ca", 0.8921, 0.8612, 0.1387], ["Ca", 0.2155, 0.2121, 0.7803], ["Be", 0.8289, 0.9403, 0.3406], ["Ca", 0.2651, 0.1624, 0.5112], ["Ca", 0.4481, 0.0723, 0.846], ["Be", 0.4516, 0.0906, 0.6172], ["Ca", 0.7268, 0.478, 0.753], ["O", 0.8165, 0.3121, 0.3836], ["Be", 0.8317, 0.0021, 0.9593], ["Be", 0.997, 0.651, 0.8449], ["Be", 0.4262, 0.4306, 0.8273], ["Ca", 0.4052, 0.9978, 0.3186], ["O", 0.9949, 0.2285, 0.2966], ["Ca", 0.7148, 0.7177, 0.0142], ["Ca", 0.219, 0.5249, 0.8855], ["Be", 0.6121, 0.9557, 0.9628], ["O", 0.2059, 0.8532, 0.8132], ["O", 0.5509, 0.6636, 0.1201], ["O", 0.9238, 0.5621, 0.7841], ["Ca", 0.8683, 0.4903, 0.5022], ["O", 0.5287, 0.8875, 0.8889], ["Be", 0.4904, 0.7111, 0.4309], ["O", 0.5312, 0.5046, 0.5418], ["Ca", 0.0272, 0.0312, 0.4528], ["O", 0.6014, 0.0864, 0.9461], ["Be", 0.1183, 0.6934, 0.0282], ["O", 0.8368, 0.0854, 0.8617], ["O", 0.6889, 0.1578, 0.1576], ["O", 0.0409, 0.4481, 0.5244], ["Ca", 0.1316, 0.6106, 0.5297], ["Be", 0.8102, 0.9276, 0.5795], ["O", 0.354, 0.1433, 0.9999], ["Be", 0.6273, 0.5878, 0.5226], ["Be", 0.4714, 0.5153, 0.4285], ["O", 0.5585, 0.1112, 0.6783], ["O", 0.9339, 0.0103, 0.0338], ["O", 0.7636, 0.9092, 0.448], ["Ca", 0.9906, 0.203, 0.9335], ["Ca", 0.9071, 0.3976, 0.224], ["O", 0.5495, 0.4038, 0.8026], ["Ca", 0.1014, 0.9241, 0.9681], ["Be", 0.2438, 0.0832, 0.0193], ["Ca", 0.3744, 0.5909, 0.6548], ["O", 0.0131, 0.2014, 0.744], ["O", 0.9543, 0.9289, 0.3082], ["O", 0.2472, 0.6818, 0.0176], ["Ca", 0.8395, 0.2274, 0.697], ["Be", 0.114, 0.3449, 0.5063], ["Be", 0.064, 0.1909, 0.6199], ["Ca", 0.9237, 0.4599, 0.957], ["O", 0.0538, 0.6135, 0.9503], ["O", 0.3428, 0.0862, 0.6857], ["O", 0.6221, 0.2296, 0.4545], ["Ca", 0.6492, 0.0513, 0.5103], ["Ca", 0.2565, 0.3097, 0.0249], ["O", 0.3891, 0.6236, 0.4428], ["O", 0.9728, 0.2118, 0.5207], ["Be", 0.0107, 0.7934, 0.5658], ["O", 0.7739, 0.732, 0.2169], ["Ca", 0.5546, 0.5262, 0.9603], ["O", 0.8003, 0.059, 0.6172], ["O", 0.4389, 0.8095, 0.3688], ["Ca", 0.5423, 0.3238, 0.6224], ["Ca", 0.6485, 0.5574, 0.2337], ["O", 0.1305, 0.7926, 0.6098], ["O", 0.3283, 0.3546, 0.8472], ["Ca", 0.3473, 0.6316, 0.1559], ["O", 0.5494, 0.9796, 0.1858], ["Ca", 0.6079, 0.8187, 0.2527], ["O", 0.2406, 0.7176, 0.3041], ["O", 0.8133, 0.3471, 0.8495], ["Be", 0.93, 0.2519, 0.4106], ["O", 0.466, 0.1918, 0.2928], ["O", 0.8237, 0.5481, 0.1037], ["Be", 0.2078, 0.0854, 0.2185], ["Ca", 0.6926, 0.0162, 0.771], ["Ca", 0.8019, 0.7233, 0.4316], ["O", 0.9571, 0.6821, 0.529], ["O", 0.6747, 0.6373, 0.8569], ["O", 0.0588, 0.7886, 0.0963], ["O", 0.361, 0.4362, 0.1381], ["O", 0.4071, 0.2882, 0.4916], ["O", 0.5876, 0.3967, 0.1157], ["Be", 0.8377, 0.6194, 0.2097], ["Be", 0.117, 0.7916, 0.7446], ["O", 0.1218, 0.0659, 0.6043], ["Ca", 0.8462, 0.7138, 0.7017], ["Be", 0.3375, 0.7245, 0.3741], ["O", 0.2111, 0.0366, 0.3404], ["Be", 0.6647, 0.0364, 0.191], ["O", 0.4069, 0.5655, 0.8477], ["O", 0.1722, 0.3075, 0.3939], ["O", 0.2174, 0.9985, 0.1183], ["Ca", 0.9776, 0.0082, 0.7251], ["Ca", 0.2791, 0.907, 0.6456], ["O", 0.7308, 0.6067, 0.5866], ["Ca", 0.1403, 0.8625, 0.2453], ["O", 0.8841, 0.2871, 0.0785], ["Ca", 0.3372, 0.3299, 0.3146], ["Be", 0.729, 0.2952, 0.4828], ["O", 0.8402, 0.5559, 0.323], ["O", 0.2018, 0.2135, 0.1955], ["Be", 0.4788, 0.4303, 0.1775], ["O", 0.7302, 0.8575, 0.6693], ["O", 0.1552, 0.1046, 0.9326]]}, "run_times": ["r²SCAN and HSE06 on the channel's crystal in our DFT code (4 atoms): 11 s on 16 vCPUs (Intel Xeon).", "melt, quench and vibrations of the glass with PET-MAD, 6 runs (126 atoms): 2,873 to 4,434 s each on 4 vCPUs (AMD EPYC).", "r²SCAN relaxation of the glass in our DFT code, 6 runs (126 atoms): 297 to 685 s each on 16 vCPUs (Intel Xeon).", "levels of the glass in our DFT code, once with HSE06 and twice with dielectric-dependent PBE0, 6 runs (126 atoms): 255 to 727 s each on 16 vCPUs (Intel Xeon).", "melt and quench of the insulator on the channel with PET-MAD, 10 runs (307 atoms): 1,385 to 1,849 s each on 16 vCPUs (AMD EPYC).", "r²SCAN relaxation of the stack in our DFT code, 10 runs (397 atoms): 502 to 1,401 s each on 16 vCPUs (Intel Xeon)."]}